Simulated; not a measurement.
{"series": "Guests at the coincidence interface of Mo(110) with hcp Co(0001)", "what_changes": "the guest", "about": "These values are gathered from the members' own records, and the series may have further members that aren't given here. A pair of members is compared in the methods that have both. The methods disagree on it if two put it in opposite orders, each by more than any stated margin, and it's otherwise too close to tell if one is within that margin. Signs are counted likewise. A percentage is null where the mean size is within the margin. Agreement between methods doesn't show that they're right.", "quantities": [{"quantity": "segregation energy, in eV: the guest's lowest form at the interface less its lowest in the bulk, so negative where it's bound", "methods_and_checks": ["In our tests on 6 cases at interfaces, twice the area moved the lowest segregation energy by 0.04 eV on average (8% of the mean size, and at most 0.11 eV), and the change in the work of separation by 0.07 eV on average (8% of the mean size, and at most 0.18 eV). Harder searches on other potentials found a form over 0.05 eV lower, in the bulk or at the interface, in none of 20 random cases, and on the faces in 4 of 20. None of those tests had a compound wire or SiO2. Too few measurements could be compared to pass or fail our segregation energies at interfaces. Against the only one, a loosely measured enthalpy at Al's interface with Al₂O₃, r²SCAN bound the guest too weakly, by 57% of the measured size."], "members": [{"member": "H"}, {"member": "B"}, {"member": "C"}, {"member": "N"}, {"member": "O"}, {"member": "F"}, {"member": "Al"}, {"member": "Si"}, {"member": "Cl"}, {"member": "Ti"}, {"member": "Mn"}, {"member": "Nb"}, {"member": "Ta"}, {"member": "W"}, {"member": "Re"}]}, {"quantity": "change in the ideal work of separation, in eV for each guest, when the interface is parted into two free faces, with the guest on the face of the wire", "methods_and_checks": ["In our tests on 6 cases at interfaces, twice the area moved the lowest segregation energy by 0.04 eV on average (8% of the mean size, and at most 0.11 eV), and the change in the work of separation by 0.07 eV on average (8% of the mean size, and at most 0.18 eV). Harder searches on other potentials found a form over 0.05 eV lower, in the bulk or at the interface, in none of 20 random cases, and on the faces in 4 of 20. None of those tests had a compound wire or SiO2. This sort missed its lab check, of the sign of a guest's effect on adhesion. With the guest in the lowest form that counted on either face, r²SCAN (in some cases r²SCAN+rVV10) had the right sign in 12 of 13 cases where it lowers a measured adhesion, and in 6 of 11 where it raises one (3 of 11 before we found values on oxides' faces unsound, and stopped counting them). With the guest kept on the wire's face those were 9 of 13 and 9 of 11. Most of the measurements are loose, and a bare face can be far more reactive than a real one."], "members": [{"member": "H"}, {"member": "B"}, {"member": "C"}, {"member": "N"}, {"member": "O"}, {"member": "F"}, {"member": "Al"}, {"member": "Si"}, {"member": "Cl"}, {"member": "Ti"}, {"member": "Nb"}, {"member": "Ta"}, {"member": "Re"}]}, {"quantity": "change in the ideal work of separation, in eV for each guest, when the interface is parted into two free faces, with the guest on the face of the other material", "methods_and_checks": ["In our tests on 6 cases at interfaces, twice the area moved the lowest segregation energy by 0.04 eV on average (8% of the mean size, and at most 0.11 eV), and the change in the work of separation by 0.07 eV on average (8% of the mean size, and at most 0.18 eV). Harder searches on other potentials found a form over 0.05 eV lower, in the bulk or at the interface, in none of 20 random cases, and on the faces in 4 of 20. None of those tests had a compound wire or SiO2. This sort missed its lab check, of the sign of a guest's effect on adhesion. With the guest in the lowest form that counted on either face, r²SCAN (in some cases r²SCAN+rVV10) had the right sign in 12 of 13 cases where it lowers a measured adhesion, and in 6 of 11 where it raises one (3 of 11 before we found values on oxides' faces unsound, and stopped counting them). With the guest kept on the wire's face those were 9 of 13 and 9 of 11. Most of the measurements are loose, and a bare face can be far more reactive than a real one."], "members": [{"member": "H"}, {"member": "B"}, {"member": "C"}, {"member": "N"}, {"member": "O"}, {"member": "F"}, {"member": "Al"}, {"member": "Si"}, {"member": "Cl"}, {"member": "Ti"}, {"member": "Nb"}, {"member": "Ta"}, {"member": "Re"}]}]}